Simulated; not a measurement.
{"formula": "MoCoGa", "space_group": "F-43m", "property": "relaxed structure and formation energy", "method": {"name": "r²SCAN", "program": "dft", "known_error": "On alloys and other crystals with few anions or none in our tests, it missed measured formation enthalpies by 0.05 eV per atom and volumes by 1.5% on average. Its competing phases and elements may have used any of our builds. Put on one zero, their energies agreed within 0.13 meV per atom in nine of ten, but about one magnetic run in fifty ended in another state."}, "notes": ["A learned potential took the relaxation's first steps, and DFT finished it. No distortion of lower symmetry was looked for, except any that an order of spins or orbitals brings, so the crystal may be unstable against one.", "The hull is built from a list of measured and predicted phases of these elements, in the same method. Most of those were relaxed by a learned potential and then loosely by DFT, which in a few left the potential's cell as it was.", "In our tests the cohesive energies of 22 transition metals missed by 0.4 eV per atom on average, and a compound carries its elements' errors in proportion.", "The formation energy is relative to bcc Mo, ferromagnetic fcc Co (lower in r²SCAN than its usual form) and α-Ga.", "Our list of phases has no other structure of this formula, so none was compared.", "r²SCAN puts the magnetic metals Cr, Fe and Co too low in energy beside many of their compounds, so one that has been made can seem unstable, most of all where that element is among its competing phases. In our tests, the formation energies of CoSb, Co₂P, Zr₂Co, HfCo₂, FeGe, FeSi and Cr₃Si lay about 0.1 to 0.2 eV per atom above measured ones, but those of Pt's alloys with Cr or Fe (CrPt₃, FePt, FePt₃ and Fe₃Pt) lay about as far below.", "In an intermetallic compound, boride, carbide or silicide of a transition metal, the gap in r²SCAN can be too wide as well as too narrow."], "caution": "Some of these results are doubtful; see the notes after them.", "values": {"formation_energy_eV_per_atom": -0.081, "energy_above_hull_meV_per_atom": 86, "cohesive_energy_eV_per_atom": 4.48, "band_gap_eV": 0.07, "gap_is_direct": false, "least_direct_gap_eV": 0.14, "density_g_per_cm3": 8.58, "volume_Å3_per_atom": 14.49, "magnetic_order": "none", "dimensions_of_bonding": 3, "is_polar": false, "nearest_neighbours_Å": {"Co–Ga": 2.42, "Mo–Co": 2.42}, "neighbours": {"Mo": "4 Co at 2.42 Å and 6 Ga at 2.79 Å", "Co": "4 Ga at 2.42 Å and 4 Mo at 2.42 Å", "Ga": "4 Co at 2.42 Å and 6 Mo at 2.79 Å"}, "shortest_distances_of_other_pairs_Å": {"Mo–Mo": 3.95, "Co–Co": 3.95, "Ga–Ga": 3.95}, "lowest_mixture_of_other_formulas": [{"formula": "CoGa", "space_group": "Pm-3m", "share_of_atoms": 0.444, "formation_energy_eV_per_atom": -0.189, "structure_is_from": "the Materials Project"}, {"formula": "Mo3Ga", "space_group": "Pm-3n", "share_of_atoms": 0.444, "formation_energy_eV_per_atom": -0.187, "structure_is_from": "the Materials Project"}, {"formula": "Co", "share_of_atoms": 0.111}], "energy_above_that_mixture_meV_per_atom": 86}, "structure": {"cell": {"a": 5.581}, "sites": [["Mo", "4a", 0, 0, 0], ["Co", "4c", 0.25, 0.25, 0.25], ["Ga", "4b", 0.5, 0.5, 0.5]], "relaxed_in": "r²SCAN", "before_relaxation": {"source": "a calculated one from the Alexandria database", "space_group": "F-43m", "cell": {"a": 5.63}, "sites": [["Mo", "4a", 0, 0, 0], ["Co", "4c", 0.25, 0.25, 0.25], ["Ga", "4b", 0.5, 0.5, 0.5]]}}, "notes_on_the_results": {"notes": ["With a gap as narrow as this crystal's, r²SCAN can put the wrong valley lowest, as it does in Ge.", "No lower state came from starting with parallel spins.", "The band gap is indirect, from W to X. The least direct gap lies at X."]}, "run_times": {"relaxation_and_ground_state": ["The learned potential PET-OMat, first guess at the structure, which DFT may not use (3 atoms): 8 s on 4 vCPUs (AMD EPYC).", "r²SCAN single point, 4 runs (3 atoms): from 6 s (6×6×6 k-mesh, spin-polarised) to 8 s (9×9×9 k-mesh, spin-polarised, light settings) on 4 vCPUs (Intel Xeon), summing to 28 s.", "r²SCAN relaxation, 2 runs (3 atoms, 4 steps): 11 s (1,024 k-points) and 21 s (17×17×17 k-mesh) on 4 vCPUs (Intel Xeon).", "r²SCAN single point with band energies, 3 runs (3 atoms, 8×8×8 k-mesh): from 6 s (bands at 3 k-points) to 8 s (bands at 110 k-points) on 4 vCPUs (Intel Xeon), summing to 21 s.", "Together these used 5.9 vCPU-minutes."]}}